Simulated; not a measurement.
{"formula": "Ca2LaPt3", "space_group": "Cmmm", "property": "plasma frequency and Fermi velocity", "method": {"name": "r²SCAN", "program": "The DFT code and BoltzTraP2 26.3.1", "known_error": "In our tests on 28 metals, its plasma frequencies missed the measured ones by 13% in the median and were mostly too high, most of all in the magnets Fe and FeSn, at 1.7 and 2.6 times the measured."}, "notes": ["BoltzTraP2 interpolated the bands from 369 irreducible k-points. The sums over the Fermi surface are at 300 K, without spin–orbit coupling. The plasma frequency is Drude's, unscreened. All electrons are taken to have one mean free path λ, which isn't calculated. Correlations that make electrons heavier are left out."], "values": {"plasma_frequency_eV": 4.67, "rms_fermi_velocity_1e5_m_per_s": 7.42, "resistivity_times_mean_free_path_1e-16_ohm_m2": 17.5, "lowest_plasma_frequency_eV": 4.6, "highest_plasma_frequency_eV": 4.72, "resistivity_times_mean_free_path_along_best_axis_1e-16_ohm_m2": 17.3, "resistivity_times_mean_free_path_along_worst_axis_1e-16_ohm_m2": 17.7}, "structure": {"cell": {"a": 5.021, "b": 15.018, "c": 7.038}, "sites": [["Ca", "2a", 0, 0, 0], ["Ca", "2d", 0, 0, 0.5], ["Ca", "4i", 0, 0.3333, 0], ["La", "4j", 0, 0.338, 0.5], ["Pt", "4l", 0, 0.5, 0.2439], ["Pt", "8n", 0, 0.1683, 0.2505]], "relaxed_in": "r²SCAN", "starting_structure": "a calculated one from the Alexandria database"}, "ground_state": {"method": "r²SCAN", "program": "dft", "energy_above_hull_meV_per_atom": 46, "magnetic_order": "none"}, "notes_on_the_results": {"notes": ["The plasma frequency is 4.72 eV along b, 4.68 along a and 4.60 along c, with a root mean square of 4.67. On their own k-mesh, these sums have 0.34 states per eV and atom at the Fermi level.", "The resistivity times λ is 17.3 × 10⁻¹⁶ Ω m² along b, 17.6 along a and 17.7 along c, with a harmonic mean of 17.5."]}, "run_times": {"this_property": ["r²SCAN single point with band energies, 5 runs (12 atoms, 162 k-points): from 13 s (bands at 60 k-points) to 37 s (bands at 320 k-points) on 16 vCPUs (AMD EPYC), summing to 2.2 min.", "BoltzTraP2, band interpolation and Boltzmann transport, 3 runs (12 atoms, 5 bands): from 6 s (60 irreducible k-points) to 9 s (369 irreducible k-points) on 4 vCPUs (AMD EPYC), summing to 21 s.", "Together these used 37 vCPU-minutes."]}}